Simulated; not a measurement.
{"formula": "Rh4Cu2B3", "space_group": "Amm2", "property": "relaxed structure and formation energy", "method": {"name": "r²SCAN", "program": "dft", "known_error": "On alloys and other crystals with few anions or none in our tests, it missed measured formation enthalpies by 0.05 eV per atom and volumes by 1.5% on average. Its competing phases and elements may have used any of our builds. Put on one zero, their energies agreed within 0.13 meV per atom in nine of ten, but about one magnetic run in fifty ended in another state."}, "notes": ["A learned potential took the relaxation's first steps, and DFT finished it. No distortion of lower symmetry was looked for, except any that an order of spins or orbitals brings, so the crystal may be unstable against one.", "The hull is built from a list of measured and predicted phases of these elements, in the same method. Most of those were relaxed by a learned potential and then loosely by DFT, which in a few left the potential's cell as it was.", "In our tests the cohesive energies of 22 transition metals missed by 0.4 eV per atom on average, and a compound carries its elements' errors in proportion.", "The states at the Fermi level are averaged over about 0.1 eV.", "A label such as Rh1 counts that element's sites, in the structure's order.", "The formation energy is relative to fcc Rh, fcc Cu and α-rhombohedral B.", "Our list of phases has no other structure of this formula, so none was compared."], "values": {"formation_energy_eV_per_atom": -0.296, "energy_above_hull_meV_per_atom": 16, "cohesive_energy_eV_per_atom": 5.64, "band_gap_eV": 0.0, "states_at_fermi_level_per_eV_per_atom": 0.28, "unenhanced_sommerfeld_coefficient_mJ_per_K2_per_mol_of_atoms": 0.65, "density_g_per_cm3": 9.61, "volume_Å3_per_atom": 10.96, "magnetic_order": "none", "dimensions_of_bonding": 3, "is_polar": true, "nearest_neighbours_Å": {"Rh–B": 2.08, "Cu–Cu": 2.44}, "neighbours": {"Rh1": "4 B (2 at 2.08 and 2 at 2.13 Å) and 8 Rh at 2.78 to 2.89 Å", "Rh2": "4 B at 2.17 Å, 4 Cu at 2.66 Å and 6 Rh (2 at 2.78, 2 at 2.82 and 2 at 2.87 Å)", "Rh3": "6 B (2 at 2.21 and 4 at 2.22 Å) and 8 Rh at 2.78 to 2.91 Å [RhB₆ trigonal prism]", "Rh4": "4 B at 2.14 Å, 4 Cu at 2.67 Å and 6 Rh (2 at 2.78, 2 at 2.82 and 2 at 2.91 Å)", "Cu1 and Cu2": "8 Cu (4 at 2.44 and 4 at 2.78 to 2.82 Å), 1 B at 2.62 to 2.67 Å and 4 Rh at 2.66 to 2.67 Å", "B1 and B3": "6 Rh at 2.13 to 2.21 Å and 1 Cu at 2.62 to 2.67 Å", "B2": "6 Rh (2 at 2.08 and 4 at 2.22 Å) [BRh₆ trigonal prism]"}, "lowest_mixture_of_other_formulas": [{"formula": "Rh5B4", "space_group": "P6_3/mmc", "share_of_atoms": 0.7, "formation_energy_eV_per_atom": -0.413, "structure_is_from": "the Materials Project"}, {"formula": "Cu", "share_of_atoms": 0.167}, {"formula": "Rh5Cu5B2", "space_group": "F-43m", "share_of_atoms": 0.133, "formation_energy_eV_per_atom": -0.168, "structure_is_by_analogy": true}], "energy_above_that_mixture_meV_per_atom": 16}, "structure": {"cell": {"a": 2.781, "b": 2.822, "c": 25.151}, "sites": [["Rh", "2a", 0, 0, 0], ["Rh", "2a", 0, 0, 0.4007], ["Rh", "2b", 0.5, 0, 0.1006], ["Rh", "2b", 0.5, 0, 0.7017], ["Cu", "2a", 0, 0, 0.2731], ["Cu", "2b", 0.5, 0, 0.83], ["B", "2a", 0, 0, 0.1691], ["B", "2a", 0, 0, 0.561], ["B", "2b", 0.5, 0, 0.936]], "relaxed_in": "r²SCAN", "before_relaxation": {"source": "a guess, made by putting other elements into another crystal's structure, and relaxing or resizing it with learned potentials", "space_group": "Amm2", "cell": {"a": 2.772, "b": 2.814, "c": 25.345}, "sites": [["Rh", "2a", 0, 0, 0], ["Rh", "2a", 0, 0, 0.4013], ["Rh", "2b", 0.5, 0, 0.1004], ["Rh", "2b", 0.5, 0, 0.7011], ["Cu", "2a", 0, 0, 0.2731], ["Cu", "2b", 0.5, 0, 0.8302], ["B", "2a", 0, 0, 0.1687], ["B", "2a", 0, 0, 0.5605], ["B", "2b", 0.5, 0, 0.9363]]}}, "notes_on_the_results": {"notes": ["The relaxed crystal is itself among the listed phases, one built by analogy with a form of Ir₄Cu₂B₃.", "No lower state came from starting with parallel spins."]}, "run_times": {"relaxation_and_ground_state": ["The learned potential PET-MAD, first guess at the structure, which DFT may not use (9 atoms): 11 s on 4 vCPUs (AMD EPYC).", "r²SCAN single point, 5 runs (9 atoms): from 13 s (112 k-points, spin-polarised) to 33 s (864 k-points) on 4 vCPUs (AMD EPYC), summing to 97 s.", "r²SCAN relaxation (9 atoms, 400 k-points, 5 steps): 12 s on 16 vCPUs (AMD EPYC).", "r²SCAN single point with band energies (9 atoms, 448 k-points, bands at 391 k-points): 13 s on 16 vCPUs (AMD EPYC).", "Together these used 14 vCPU-minutes."]}}